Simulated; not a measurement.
{"formula": "Sc8PSe3S4", "space_group": "R-3m", "property": "relaxed structure and formation energy", "method": {"name": "r²SCAN", "program": "dft", "known_error": "On compounds other than oxides and halides in our tests, it missed measured formation enthalpies by 0.06 eV per atom and volumes by 1.6% on average. Its competing phases and elements may have used any of our builds. Put on one zero, their energies agreed within 0.13 meV per atom in nine of ten, but about one magnetic run in fifty ended in another state."}, "notes": ["A learned potential took the relaxation's first steps, and DFT finished it. No distortion of lower symmetry was looked for, except any that an order of spins or orbitals brings, so the crystal may be unstable against one.", "The hull is built from a list of measured and predicted phases of these elements, in the same method. Most of those were relaxed by a learned potential and then loosely by DFT, which in a few left the potential's cell as it was.", "In our tests the cohesive energies of 22 transition metals missed by 0.4 eV per atom on average, and a compound carries its elements' errors in proportion.", "The states at the Fermi level are averaged over about 0.1 eV.", "A label such as Sc1 counts that element's sites, in the structure's order.", "The formation energy is relative to hcp Sc (ferromagnetic in r²SCAN, unlike the real metal; the moments lower that metal by about 40 meV per Sc atom), black P (measured enthalpies usually start from red P or else from white P, which lies higher), trigonal Se and orthorhombic S₈.", "Our list of phases has no other structure of this formula, so none was compared."], "structure": {"cell": {"a": 7.534, "c": 18.384}, "sites": [["Sc", "6c", 0, 0, 0.2407], ["Sc", "18h", 0.1571, 0.8429, 0.0867], ["P", "3a", 0, 0, 0], ["Se", "9e", 0.5, 0, 0], ["S", "3b", 0, 0, 0.5], ["S", "9d", 0.5, 0, 0.5]], "relaxed_in": "r²SCAN", "before_relaxation": {"source": "a calculated one from the Alexandria database", "space_group": "R-3m", "cell": {"a": 7.543, "c": 18.469}, "sites": [["Sc", "6c", 0, 0, 0.2398], ["Sc", "18h", 0.1568, 0.8432, 0.0873], ["P", "3a", 0, 0, 0], ["Se", "9e", 0.5, 0, 0], ["S", "3b", 0, 0, 0.5], ["S", "9d", 0.5, 0, 0.5]]}}, "values": {"formation_energy_eV_per_atom": -1.974, "energy_above_hull_meV_per_atom": 32, "cohesive_energy_eV_per_atom": 5.41, "band_gap_eV": 0.0, "states_at_fermi_level_per_eV_per_atom": 0.48, "unenhanced_sommerfeld_coefficient_mJ_per_K2_per_mol_of_atoms": 1.13, "density_g_per_cm3": 4.17, "volume_Å3_per_atom": 18.83, "magnetic_order": "none", "dimensions_of_bonding": 3, "is_polar": false, "nearest_neighbours_Å": {"Sc–S": 2.57, "Sc–P": 2.6, "Sc–Se": 2.75}, "neighbours": {"Sc1": "3 S at 2.57 Å, 3 Se at 2.76 Å and 3 Sc at 3.50 Å [ScS₃Se₃ octahedron, angles 86 to 94°]", "Sc2": "3 S (2 at 2.58 and 1 at 2.73 Å), 1 P at 2.60 Å, 2 Se at 2.75 Å and 3 Sc (1 at 3.50 and 2 at 3.55 Å) [ScS₃PSe₂ octahedron, angles 87 to 94°]", "P": "6 Sc at 2.60 Å", "Se": "6 Sc (4 at 2.75 and 2 at 2.76 Å)", "S1": "6 Sc at 2.73 Å", "S2": "6 Sc (2 at 2.57 and 4 at 2.58 Å)"}, "lowest_mixture_of_other_formulas": [{"formula": "Sc2SeS", "space_group": "P6_3/mmc", "share_of_atoms": 0.667, "formation_energy_eV_per_atom": -2.017, "structure_is_by_analogy": true}, {"formula": "Sc3PS2", "space_group": "Immm", "share_of_atoms": 0.25, "formation_energy_eV_per_atom": -2.025, "structure_is_from": "Alexandria"}, {"formula": "Sc2PSe", "space_group": "P6_3/mmc", "share_of_atoms": 0.083, "formation_energy_eV_per_atom": -1.861, "structure_is_by_analogy": true}], "energy_above_that_mixture_meV_per_atom": 32}, "notes_on_the_results": {"notes": ["Through its 3 Se and 3 S, Sc1 shares edges with 12 Sc, and corners with 6 Sc (Sc–S/Se–Sc 180°). Through its 1 P, 2 Se and 3 S, Sc2 shares edges with 12 Sc, and corners with 6 Sc (Sc–S/P/Se–Sc 180°).", "No lower state came from starting with parallel spins."]}, "run_times": {"relaxation_and_ground_state": ["The learned potential PET-MAD, first guess at the structure, which DFT may not use (16 atoms): 11 s on 4 vCPUs (AMD EPYC).", "r²SCAN single point, 4 runs (16 atoms): from 12 s (5×5×5 k-mesh, light settings) to 21 s (5×5×5 k-mesh, spin-polarised, light settings) on 4 vCPUs (AMD EPYC), summing to 63 s.", "r²SCAN single point (16 atoms, 9×9×9 k-mesh): 15 s on 16 vCPUs (AMD EPYC).", "r²SCAN relaxation (16 atoms, 5×5×5 k-mesh, 6 steps): 19 s on 16 vCPUs (AMD EPYC).", "r²SCAN single point with band energies (16 atoms, 196 k-points, bands at 101 k-points): 24 s on 16 vCPUs (AMD EPYC).", "Together these used 20 vCPU-minutes."]}}